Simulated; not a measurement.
{"formula": "Cu2GaAlTe4", "space_group": "I-4", "property": "self-trapping of a carrier as a small polaron", "of": {"carrier": "electron"}, "method": {"name": "r²SCAN+rVV10 supercell at one k-point, searched from several distortions in PBEsol, with the carrier's self-interaction avoided by taking its energy from an orbital of the distorted, neutral cell and its forces from a run with a twentieth of it", "program": "VASP 6.6.1, with our DFT code for the permittivities", "known_error": "In 34 cases in oxides and halides, of which only three were free holes, it agreed with measurement on whether a carrier traps itself."}, "notes": ["A starting distortion around a single atom was calculated for Ga and Cu, and for no other element.", "Only a few of the crystal's bonds and sites were distorted, so a trap elsewhere isn't ruled out.", "The values leave out spin–orbit coupling.", "The remaining notes are on the crystal's structure and ground state.", "r²SCAN+rVV10 puts Cu's and Ag's filled d levels too high, so such a compound's gap is typically 0.6 to 1.1 eV too narrow, and can close.", "With spin–orbit coupling a gap in r²SCAN+rVV10 is usually too narrow, so it needn't be nearer the real one than the gap without."], "values": {"trapping_energy_eV": 0.0}, "structure": {"cell": {"a": 6.009, "c": 11.95}, "sites": [["Cu", "2a", 0, 0, 0], ["Cu", "2c", 0, 0.5, 0.25], ["Ga", "2b", 0, 0, 0.5], ["Al", "2d", 0, 0.5, 0.75], ["Te", "8g", 0.2395, 0.2497, 0.1253]], "relaxed_in": "r²SCAN+rVV10", "starting_structure": "a calculated one from the Open Quantum Materials Database"}, "ground_state": {"method": "r²SCAN+rVV10", "program": "our DFT code", "energy_above_hull_meV_per_atom": 1, "magnetic_order": "none"}, "notes_on_the_results": {"notes": ["The supercell has 48 atoms, and its images lie 11.2 Å apart. In that cell, at one mean-value k-point, away from Γ, VASP relaxed three starting distortions with PBEsol, in which none bound the electron, and then the likeliest of them with r²SCAN+rVV10. In r²SCAN+rVV10, at that k-point, the undistorted cell's lowest empty orbital is 48% on Te, 36% on Ga and 15% on Cu, counting only what lies within spheres about the atoms, which would miss much of it if it is s-like.", "No self-trapped electron was found. From the likeliest starting structure it spread too far to count as localised in both functionals, even when the forces that it exerts on the atoms were artificially increased. So the trapping energy is given as 0. A large polaron, wider than the cell, isn't ruled out."]}, "run_times": {"this_property": ["Our DFT code, r²SCAN single point, 2 runs (8 atoms): 13 s (4×4×4 k-mesh) and 22 s (200 k-points) on 4 vCPUs.", "Our DFT code, r²SCAN single point with band energies, 2 runs (8 atoms, 4×4×4 k-mesh): 16 s (bands at 23 k-points) and 27 s (bands at 62 k-points) on 4 vCPUs (AMD EPYC).", "Our DFT code, r²SCAN DFPT Γ-point phonons, permittivity and Born charges with their ground state (8 atoms, 5×5×5 k-mesh, 8×8×8 k-mesh for the density and further k-points of its own for the field's response): 89 s on 16 vCPUs (AMD EPYC).", "pydefect, finite-size charge corrections: 2 s on 4 vCPUs (Intel Xeon)."]}}